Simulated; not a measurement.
{"material": "amorphous SiO₂/largely crystalline HfO₂ with an oxide layer of 75% Li and 25% Th", "family": "dipole layers between amorphous silica and largely crystalline hafnia", "design": {"dopant": "Th", "codopant": "Li", "share": 75}, "added_cations_1e14_per_cm2": {"Li": 5.44, "Th": 1.81}, "method": "Learned potentials made this structure. NEP89 quenched the two films, and PET-MAD relaxed them, and then, with every mass set to 25 u, melted the middle of the stack at 5000 K, held it at 3200 K for 4.5 ps, cooled it to 1400 K in 9 ps and then to 100 K, and relaxed it. r²SCAN at 500 eV (PAW, Γ point, dipole correction) then relaxed it for up to 12 steps, towards 0.12 eV/Å. Atoms tagged 0 stayed where the potentials put them, and those tagged 2 moved as one body. The undoped stacks' and crystalline oxides' values were calculated beforehand in the DFT code, with the same PAW files. A threshold shift is the vacuum step of a blank, which is the same stack with a layer of HfO₂, less this stack's.", "check_against_measurements": "This method missed its check: for six elements, differences between mean shifts were 0.32 V off, where 0.25 was allowed and predicting no change gives 0.44. That supports a large change's direction, and not its size. The other quantities are unchecked. No measured shift was compared for Li. No measured shift was compared for Th.", "limits": "There is no silicon channel, gate metal or fixed charge, and the layer was put at the interface by hand. The potentials have no explicit long-range electrostatics. PET-MAD's energies favour large dipoles more than r²SCAN's do, so it probably exaggerates differences between layers. The slab's free faces can set its gap. The melt's height is fixed by an assumed volume for each oxide, which the added thickness mostly repeats.", "note": "This is one small glass. Its step scatters from glass to glass by 0.6 to 1.2 V, depending on the layer, so only the mean of many is a prediction. A state's shares are as the DFT code divides it among the atoms, and another division would give other shares.", "zero_of_the_shifts": "The blank only adds HfO₂ to HfO₂, which should shift nothing, yet its vacuum step lies 0.26 ± 0.05 V from that of the stack with no layer, for an unknown cause. So the zero of these shifts is unsure by about that much, and those from the blank were mostly more negative than the measured ones.", "threshold_shift_of_all_cells_V": {"mean": -0.895, "standard_error": 0.072, "cells": 128, "mean_from_the_stack_with_no_layer": -0.631}, "r2SCAN": {"vacuum_step_hafnia_less_silica_eV": -0.816, "slab_gap_eV": 4.225, "highest_filled_state_shares": {"O": 0.95, "Si": 0.01, "Hf": 0.03, "Li": 0.01, "Th": 0.0}, "lowest_empty_state_shares": {"O": 0.41, "Si": 0.0, "Hf": 0.59, "Li": 0.0, "Th": 0.0}, "threshold_shift_V": -0.16, "largest_force_left_eV_per_angstrom": 0.095, "dopants": {"Li": {"effective_coordination_number": 3.29, "oxygen_bond_angstrom": 1.956, "share_of_its_oxygens_on_Si": 0.3, "share_of_its_oxygens_on_Hf": 0.85}, "Th": {"effective_coordination_number": 5.65, "oxygen_bond_angstrom": 2.347, "share_of_its_oxygens_on_Si": 0.6, "share_of_its_oxygens_on_Hf": 0.5}}, "Si_O_Si_bridges": 42, "oxygens_on_one_Si": 12, "O_O_bonds": 0}, "structure_from_the_learned_potentials": {"cell_angstrom": [10.5, 10.5, 28.0], "elements": "O O O O O O Si O Si Si Si O O O O O Si Si Si O O O O O O Si Si Si O O O Si O O O O Si O O O O Si O O O O Si Si O O Si Si O O Si O O O O O Si Si Si Si O O O Si O O O Si O O Hf O O Hf O Hf O O O Hf O Hf O O O O Hf O Hf Hf Hf Hf O O O O O O Hf O O O Hf O Hf O O O O Hf O O Hf Hf O O O Hf O O Hf O Hf O O O Hf Hf O O O Hf Hf O O O O Hf O O O Li Li O Th O Li Li Li O O Li O Th O", "tags": "101110011011010001010010011000100001011110010000100011110011111001010101211122122221221112212111211211222111121122221212211221122111221221112221111111111111111", "positions_angstrom": [[8.015, 2.223, 10.351], [5.072, 6.774, 6.547], [5.604, 5.999, 10.085], [9.851, 2.251, 12.354], [1.695, 8.556, 11.736], [7.881, 7.636, 6.21], [1.552, 8.604, 6.553], [3.361, 7.033, 10.399], [3.991, 5.624, 9.883], [4.148, 9.952, 6.385], [7.17, 9.968, 10.912], [2.837, 5.736, 15.39], [2.979, 3.093, 6.455], [5.86, 0.335, 11.174], [3.766, 5.393, 8.277], [9.77, 1.144, 8.642], [4.413, 2.364, 6.686], [3.111, 7.801, 11.776], [8.202, 1.289, 9.046], [7.27, 2.554, 12.904], [1.189, 4.68, 8.036], [5.832, 3.13, 6.378], [4.099, 0.604, 13.085], [2.469, 7.542, 7.417], [9.342, 5.638, 5.489], [10.383, 5.509, 13.984], [4.369, 10.493, 11.674], [9.357, 4.074, 5.936], [6.7, 7.83, 8.402], [0.802, 9.751, 7.416], [0.797, 6.973, 9.824], [0.252, 5.694, 8.897], [4.373, 0.968, 5.838], [9.897, 6.681, 7.897], [2.63, 5.498, 5.954], [8.106, 6.395, 10.487], [3.447, 0.871, 8.839], [8.231, 0.153, 12.0], [0.468, 9.758, 9.915], [8.3, 2.013, 15.237], [7.922, 7.094, 13.208], [7.42, 2.819, 6.658], [1.883, 1.278, 8.656], [5.67, 1.831, 14.926], [0.444, 3.66, 5.848], [4.423, 2.023, 8.274], [1.805, 4.212, 6.58], [0.62, 0.262, 8.656], [6.744, 8.4, 10.964], [3.784, 10.035, 7.978], [9.432, 7.019, 6.357], [6.34, 7.835, 6.824], [3.233, 4.452, 10.679], [10.369, 4.609, 10.031], [6.762, 7.12, 9.888], [0.663, 6.918, 14.368], [8.34, 2.939, 5.25], [7.462, 1.465, 7.591], [3.069, 6.825, 13.062], [3.483, 0.534, 10.424], [6.976, 2.714, 14.526], [8.815, 6.807, 11.918], [2.319, 6.948, 14.515], [3.541, 6.37, 7.002], [8.438, 3.956, 7.334], [7.741, 10.279, 9.45], [2.795, 9.296, 5.68], [8.349, 1.863, 11.934], [5.598, 9.187, 6.26], [9.661, 8.194, 11.547], [0.24, 7.899, 5.813], [0.528, 8.328, 10.644], [7.712, 3.205, 20.732], [4.199, 4.003, 13.819], [0.603, 6.468, 18.97], [4.41, 3.788, 16.824], [7.711, 10.206, 20.733], [3.873, 1.451, 21.229], [6.919, 0.277, 17.412], [1.208, 6.7, 22.324], [7.755, 1.453, 22.689], [10.24, 6.702, 20.93], [10.239, 3.202, 20.932], [5.305, 3.233, 18.485], [2.502, 4.951, 22.7], [1.208, 3.2, 22.325], [0.882, 4.263, 13.822], [4.4, 9.955, 16.963], [10.23, 2.762, 16.932], [7.755, 4.952, 22.688], [6.462, 3.2, 22.319], [2.334, 1.803, 15.603], [9.125, 4.951, 21.217], [0.479, 3.237, 18.729], [4.814, 5.115, 15.318], [5.488, 10.08, 18.656], [0.062, 1.451, 22.745], [1.691, 4.792, 18.52], [6.747, 4.267, 14.95], [5.316, 1.45, 22.75], [4.34, 6.741, 17.154], [9.648, 10.301, 17.133], [1.208, 10.2, 22.325], [0.061, 4.952, 22.746], [2.462, 6.704, 20.743], [1.508, 1.539, 18.77], [7.69, 6.376, 15.413], [6.93, 6.014, 17.231], [3.693, 2.169, 14.204], [10.238, 10.2, 20.934], [1.994, 2.19, 12.932], [1.62, 9.786, 17.351], [4.986, 10.2, 20.937], [6.462, 6.699, 22.318], [2.503, 1.454, 22.702], [5.315, 8.449, 22.75], [3.147, 8.381, 17.166], [9.125, 1.451, 21.217], [9.25, 5.175, 15.019], [2.46, 3.205, 20.742], [7.713, 6.704, 20.732], [5.72, 6.725, 18.597], [1.277, 7.293, 17.297], [2.503, 8.453, 22.699], [3.875, 8.45, 21.228], [4.051, 8.47, 19.1], [0.179, 8.853, 15.981], [5.315, 4.95, 22.75], [7.754, 8.452, 22.687], [4.749, 4.992, 19.234], [0.331, 10.386, 18.801], [8.384, 1.661, 17.305], [0.061, 8.449, 22.747], [4.986, 3.2, 20.937], [2.468, 8.413, 15.193], [6.462, 10.199, 22.319], [9.126, 8.45, 21.217], [10.14, 8.408, 19.164], [4.556, 1.441, 19.052], [6.671, 8.466, 18.712], [4.987, 6.7, 20.936], [3.873, 4.95, 21.229], [2.46, 10.207, 20.743], [9.712, 5.025, 19.118], [0.052, 10.182, 14.508], [2.71, 0.982, 17.323], [3.009, 5.179, 17.323], [7.136, 3.022, 17.926], [1.245, 3.715, 11.557], [5.813, 6.768, 14.737], [8.134, 8.973, 17.566], [9.589, 9.609, 12.973], [6.08, 7.53, 13.081], [9.41, 1.466, 19.126], [4.3, 8.874, 11.932], [5.746, 0.243, 15.88], [8.885, 7.929, 15.994], [0.316, 1.983, 14.709], [9.924, 5.691, 12.398]]}, "structure_after_r2SCAN": {"cell_angstrom": [10.5, 10.5, 28.0], "elements": "O O O O O O Si O Si Si Si O O O O O Si Si Si O O O O O O Si Si Si O O O Si O O O O Si O O O O Si O O O O Si Si O O Si Si O O Si O O O O O Si Si Si Si O O O Si O O O Si O O Hf O O Hf O Hf O O O Hf O Hf O O O O Hf O Hf Hf Hf Hf O O O O O O Hf O O O Hf O Hf O O O O Hf O O Hf Hf O O O Hf O O Hf O Hf O O O Hf Hf O O O Hf Hf O O O O Hf O O O Li Li O Th O Li Li Li O O Li O Th O", "tags": "101110011011010001010010011000100001011110010000100011110011111001010101211122122221221112212111211211222111121122221212211221122111221221112221111111111111111", "positions_angstrom": [[7.995, 2.266, 10.305], [5.072, 6.774, 6.547], [5.612, 6.007, 10.078], [9.828, 2.332, 12.314], [1.721, 8.625, 11.676], [7.881, 7.636, 6.21], [1.552, 8.604, 6.553], [3.415, 7.117, 10.351], [3.996, 5.665, 9.88], [4.148, 9.952, 6.385], [7.152, 10.015, 10.919], [2.749, 5.875, 15.317], [2.979, 3.093, 6.455], [5.848, 0.387, 11.178], [3.766, 5.393, 8.277], [9.77, 1.144, 8.642], [4.413, 2.364, 6.686], [3.13, 7.862, 11.737], [8.202, 1.289, 9.046], [7.232, 2.7, 12.795], [1.189, 4.68, 8.036], [5.832, 3.13, 6.378], [4.068, 0.702, 13.08], [2.469, 7.542, 7.417], [9.342, 5.638, 5.489], [10.319, 5.618, 14.011], [4.36, 10.554, 11.693], [9.357, 4.074, 5.936], [6.7, 7.83, 8.402], [0.802, 9.751, 7.416], [0.823, 6.967, 9.825], [0.252, 5.694, 8.897], [4.373, 0.968, 5.838], [9.897, 6.681, 7.897], [2.63, 5.498, 5.954], [8.104, 6.446, 10.472], [3.447, 0.871, 8.839], [8.211, 0.233, 11.99], [0.436, 9.759, 9.896], [8.261, 2.237, 15.128], [7.888, 7.207, 13.162], [7.42, 2.819, 6.658], [1.883, 1.278, 8.656], [5.65, 2.025, 14.832], [0.444, 3.66, 5.848], [4.423, 2.023, 8.274], [1.805, 4.212, 6.58], [0.62, 0.262, 8.656], [6.714, 8.444, 10.958], [3.784, 10.035, 7.978], [9.432, 7.019, 6.357], [6.34, 7.835, 6.824], [3.208, 4.528, 10.68], [10.306, 4.633, 10.014], [6.749, 7.15, 9.895], [0.605, 7.047, 14.278], [8.34, 2.939, 5.25], [7.462, 1.465, 7.591], [3.007, 6.862, 12.994], [3.477, 0.531, 10.417], [6.939, 2.915, 14.409], [8.796, 6.863, 11.903], [2.25, 7.091, 14.439], [3.541, 6.37, 7.002], [8.438, 3.956, 7.334], [7.734, 10.288, 9.455], [2.795, 9.296, 5.68], [8.328, 1.948, 11.893], [5.598, 9.187, 6.26], [9.677, 8.221, 11.527], [0.24, 7.899, 5.813], [0.538, 8.334, 10.624], [7.592, 3.489, 20.586], [4.114, 4.142, 13.724], [0.51, 6.745, 18.831], [4.348, 4.006, 16.705], [7.591, 10.49, 20.587], [3.753, 1.736, 21.083], [6.874, 0.528, 17.329], [1.088, 6.985, 22.178], [7.636, 1.738, 22.544], [10.12, 6.987, 20.785], [10.119, 3.486, 20.787], [5.212, 3.499, 18.382], [2.383, 5.235, 22.555], [1.088, 3.485, 22.179], [0.788, 4.347, 13.879], [4.357, 10.212, 16.815], [10.164, 3.014, 16.832], [7.635, 5.237, 22.542], [6.342, 3.484, 22.173], [2.326, 1.973, 15.584], [9.005, 5.236, 21.071], [0.398, 3.521, 18.621], [4.74, 5.3, 15.182], [5.405, 10.343, 18.534], [-0.058, 1.735, 22.599], [1.604, 5.081, 18.399], [6.691, 4.472, 14.798], [5.196, 1.734, 22.604], [4.24, 7.003, 17.017], [9.605, 10.608, 16.968], [1.088, 10.484, 22.179], [-0.059, 5.236, 22.601], [2.342, 6.988, 20.597], [1.417, 1.818, 18.682], [7.605, 6.588, 15.345], [6.804, 6.223, 17.134], [3.661, 2.309, 14.166], [10.118, 10.485, 20.788], [1.955, 2.298, 12.931], [1.552, 10.029, 17.263], [4.866, 10.485, 20.792], [6.342, 6.984, 22.172], [2.383, 1.738, 22.556], [5.195, 8.734, 22.604], [3.089, 8.664, 17.007], [9.006, 1.736, 21.071], [9.191, 5.392, 15.072], [2.34, 3.49, 20.596], [7.593, 6.989, 20.586], [5.594, 6.988, 18.468], [1.174, 7.549, 17.143], [2.383, 8.737, 22.553], [3.755, 8.735, 21.082], [3.938, 8.757, 18.96], [0.064, 9.053, 15.93], [5.195, 5.235, 22.604], [7.634, 8.736, 22.541], [4.62, 5.263, 19.094], [0.252, 10.673, 18.674], [8.294, 1.952, 17.197], [-0.059, 8.734, 22.601], [4.866, 3.485, 20.792], [2.454, 8.573, 15.044], [6.342, 10.484, 22.173], [9.006, 8.735, 21.071], [10.014, 8.695, 19.003], [4.439, 1.708, 18.902], [6.561, 8.719, 18.591], [4.867, 6.984, 20.79], [3.753, 5.235, 21.083], [2.34, 10.491, 20.597], [9.629, 5.299, 18.985], [0.043, 10.292, 14.394], [2.715, 1.257, 17.322], [2.922, 5.416, 17.193], [7.032, 3.293, 17.788], [1.204, 3.841, 11.604], [5.731, 6.97, 14.63], [8.042, 9.249, 17.481], [9.664, 9.734, 12.86], [6.053, 7.72, 12.985], [9.309, 1.744, 18.996], [4.308, 8.934, 11.967], [5.753, 0.433, 15.768], [8.769, 8.167, 15.922], [0.298, 2.073, 14.714], [9.864, 5.723, 12.408]]}, "run_times": ["melt and quench of 2 cells with the learned potential PET-MAD, 64 runs (159 atoms): 2,558 to 6,768 s each on 4 vCPUs (AMD EPYC, Intel Xeon).", "r²SCAN relaxation, 128 runs (159 atoms): 116 to 1,027 s each on 16 vCPUs (AMD EPYC, Intel Xeon).", "HSE06 single point, 4 runs (159 atoms): 545 to 753 s each on 16 vCPUs (Intel Xeon)."]}